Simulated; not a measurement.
{"material": "amorphous SiO₂/largely crystalline HfO₂ with an oxide layer of 50% Al and 50% Eu", "family": "dipole layers between amorphous silica and largely crystalline hafnia", "design": {"dopant": "Eu", "codopant": "Al", "share": 50}, "added_cations_1e14_per_cm2": {"Al": 3.63, "Eu": 3.63}, "method": "Learned potentials made this structure. NEP89 quenched the two films, and PET-MAD relaxed them, and then, with every mass set to 25 u, melted the middle of the stack at 5000 K, held it at 3200 K for 4.5 ps, cooled it to 1400 K in 9 ps and then to 100 K, and relaxed it. r²SCAN in VASP at 420 eV (PAW, Γ point, dipole correction) then relaxed it for up to 12 steps, towards 0.12 eV/Å. Atoms tagged 0 stayed where the potentials put them, and those tagged 2 moved as one body. A threshold shift is the vacuum step of a blank, which is the same stack with a layer of HfO₂, less this stack's. The learned potential is poor for open 4f shells, so it melted Y in place of Eu, and only the DFT relaxation tells the two apart. There Eu is trivalent, with its 4f electrons held in the core, so their levels are left out of the gap. Our DFT code has no PAW file of Eu, Gd or Yb with 4f in the core, so VASP calculated these cells. The undoped ones are our DFT code's.", "check_against_measurements": "This method missed its check: for six elements, differences between mean shifts were 0.32 V off, where 0.25 was allowed and predicting no change gives 0.44. That supports a large change's direction, and not its size. The other quantities are unchecked. Measured with Al alone, in other stacks: +40 mV for each 10¹⁴/cm² (Suarez-Segovia et al., IEEE Electron Device Letters), and +0.12 V for 0.56 nm of its oxide (Zheng et al., IEEE Transactions on Electron Devices, 2022). No measured shift was compared for Eu.", "limits": "There is no silicon channel, gate metal or fixed charge, and the layer was put at the interface by hand. The potentials have no explicit long-range electrostatics. PET-MAD's energies favour large dipoles more than r²SCAN's do, so it probably exaggerates differences between layers. The slab's free faces can set its gap. The melt's height is fixed by an assumed volume for each oxide, which the added thickness mostly repeats.", "note": "This is one small glass. Its step scatters from glass to glass by 0.6 to 1.2 V, depending on the layer, so only the mean of many is a prediction. A state's shares are of its weight inside VASP's PAW spheres, and another division would give other shares.", "zero_of_the_shifts": "The blank only adds HfO₂ to HfO₂, which should shift nothing, yet its vacuum step lies 0.26 ± 0.05 V from that of the stack with no layer, for an unknown cause. So the zero of these shifts is unsure by about that much, and those from the blank were mostly more negative than the measured ones. This layer's mean shift is negative from the blank and positive from the stack with no layer, so the calculation doesn't show which way it moves a threshold.", "threshold_shift_of_all_cells_V": {"mean": -0.202, "standard_error": 0.072, "cells": 128, "mean_from_the_stack_with_no_layer": 0.062}, "r2SCAN": {"vacuum_step_hafnia_less_silica_eV": -2.866, "slab_gap_eV": 3.298, "highest_filled_state_shares": {"O": 0.97, "Si": 0.02, "Hf": 0.0, "Al": 0.0, "Eu": 0.0}, "lowest_empty_state_shares": {"O": 0.15, "Si": 0.0, "Hf": 0.62, "Al": 0.0, "Eu": 0.23}, "threshold_shift_V": 1.186, "largest_force_left_eV_per_angstrom": 0.181, "dopants": {"Al": {"effective_coordination_number": 4.37, "oxygen_bond_angstrom": 1.814, "share_of_its_oxygens_on_Si": 0.29, "share_of_its_oxygens_on_Hf": 0.76}, "Eu": {"effective_coordination_number": 5.71, "oxygen_bond_angstrom": 2.324, "share_of_its_oxygens_on_Si": 0.33, "share_of_its_oxygens_on_Hf": 0.76}}, "Si_O_Si_bridges": 43, "oxygens_on_one_Si": 10, "O_O_bonds": 0}, "structure_from_the_learned_potentials": {"cell_angstrom": [10.5, 10.5, 29.0], "elements": "O O Si O O Si O Si Si O O O Si O O O O O O O O O O Si O O O O O Si Si O Si Si O O O O Si O O O O Si Si O Si Si Si O O Si Si O Si O O O Si O O O Si O Si O O Si O O O Si O O Hf O O O Hf O Hf O O O O O O Hf O O Hf O O O O O Hf O Hf O Hf O Hf O Hf Hf O Hf Hf Hf O Hf O O Hf O O Hf O Hf O Hf O O O O O O O O Hf Hf O Hf O O O O Hf O Hf O O O Al O O O O O O Al Al O Al O Eu O O O O Eu Eu Eu", "tags": "10111001000001111011110001100110010111100010001010000010110100100001101012122121121112211211112112221122221222212121212211221221111211122221121211111111111111111111", "positions_angstrom": [[10.031, 6.003, 14.473], [4.267, 9.809, 8.788], [3.428, 1.325, 11.86], [1.418, 3.751, 14.643], [2.439, 2.378, 12.69], [1.011, 0.326, 6.741], [6.202, 9.382, 6.868], [8.2, 0.309, 12.119], [4.406, 6.244, 7.21], [1.91, 1.123, 5.64], [3.037, 5.492, 7.601], [6.726, 3.792, 5.18], [10.164, 8.204, 6.628], [1.097, 6.391, 9.968], [9.776, 0.282, 12.649], [3.27, 10.321, 12.532], [8.281, 4.462, 10.916], [7.624, 4.59, 7.598], [2.279, 9.102, 10.438], [7.805, 6.632, 15.317], [4.877, 1.897, 12.115], [2.949, 1.092, 10.283], [8.337, 10.475, 7.859], [10.288, 6.881, 9.17], [7.386, 8.302, 8.907], [1.796, 3.936, 9.316], [8.04, 9.664, 10.998], [5.408, 3.419, 7.462], [9.9, 5.67, 8.164], [2.564, 8.931, 12.05], [9.235, 7.337, 14.978], [10.489, 1.35, 7.447], [3.357, 1.663, 6.166], [1.788, 5.043, 10.492], [8.288, 2.269, 6.527], [1.118, 4.446, 11.871], [3.316, 5.443, 10.829], [3.089, 5.128, 13.408], [7.92, 8.127, 10.45], [9.252, 4.658, 5.676], [2.946, 2.609, 7.448], [0.332, 9.541, 6.015], [8.075, 6.321, 17.922], [2.288, 4.052, 7.776], [7.985, 3.82, 6.208], [8.599, 2.178, 9.162], [7.861, 3.016, 10.359], [4.647, 9.438, 7.247], [2.797, 10.234, 9.367], [0.233, 6.815, 5.994], [1.908, 10.267, 7.966], [6.268, 4.406, 8.452], [8.918, 1.454, 7.765], [4.84, 5.424, 5.844], [2.026, 3.9, 13.123], [10.433, 8.205, 8.243], [3.436, 7.589, 12.368], [6.373, 3.488, 9.777], [7.622, 9.087, 7.522], [9.358, 7.391, 10.355], [4.16, 0.255, 6.394], [5.475, 5.844, 8.418], [10.444, 9.677, 13.618], [4.175, 7.852, 7.0], [10.364, 5.351, 6.632], [8.543, 8.26, 6.469], [1.026, 4.237, 6.775], [3.901, 6.004, 12.24], [5.405, 5.564, 12.352], [4.233, 2.712, 5.25], [7.141, 7.137, 11.414], [5.255, 3.833, 5.866], [4.957, 9.588, 18.014], [6.653, 0.799, 23.759], [6.843, 2.518, 19.769], [6.656, 4.298, 23.769], [1.402, 0.797, 23.76], [8.073, 0.811, 20.078], [2.697, 9.539, 23.391], [10.035, 4.218, 16.44], [6.861, 6.148, 19.738], [9.423, 2.547, 22.0], [5.587, 0.782, 20.158], [7.221, 0.225, 13.362], [5.614, 2.516, 18.14], [9.094, 7.799, 23.812], [6.701, 6.045, 21.808], [8.422, 4.513, 15.016], [5.513, 6.164, 18.217], [6.698, 9.549, 21.802], [1.72, 6.077, 19.606], [0.308, 0.751, 20.16], [0.245, 2.328, 18.14], [2.773, 7.89, 19.367], [6.702, 2.555, 21.806], [0.261, 4.166, 20.052], [9.549, 4.203, 18.414], [1.45, 6.043, 21.808], [2.7, 2.543, 23.393], [6.654, 7.8, 23.761], [6.617, 9.535, 19.678], [8.246, 9.591, 18.141], [7.949, 9.545, 23.386], [4.17, 9.541, 22.0], [0.036, 0.797, 22.286], [7.95, 2.545, 23.39], [8.004, 4.33, 19.684], [7.95, 6.046, 23.393], [2.698, 6.04, 23.395], [0.035, 7.796, 22.287], [3.843, 7.793, 23.818], [4.222, 0.941, 17.453], [3.848, 4.291, 23.82], [7.844, 1.872, 11.565], [5.284, 7.793, 22.29], [0.285, 7.853, 20.079], [4.172, 6.043, 22.007], [9.368, 0.727, 18.648], [1.401, 7.792, 23.763], [0.039, 4.296, 22.29], [6.754, 4.477, 16.385], [1.716, 9.566, 19.746], [9.094, 0.793, 23.811], [9.421, 9.547, 21.994], [5.564, 4.278, 20.186], [3.842, 0.788, 23.813], [1.452, 2.553, 21.806], [2.324, 8.034, 16.357], [2.738, 4.274, 19.863], [2.816, 0.723, 19.367], [4.034, 7.704, 17.474], [5.289, 4.295, 22.294], [5.432, 1.617, 15.904], [1.732, 2.492, 19.614], [7.966, 2.563, 15.281], [4.174, 2.545, 22.006], [1.448, 9.544, 21.804], [9.098, 4.294, 23.814], [5.284, 0.793, 22.288], [0.203, 6.024, 18.249], [9.423, 7.843, 18.446], [1.405, 4.296, 23.768], [8.052, 7.836, 19.939], [9.422, 6.046, 22.004], [6.616, 6.278, 16.658], [2.844, 2.694, 17.629], [7.474, 4.378, 13.346], [0.454, 10.348, 15.062], [0.469, 9.663, 18.029], [5.272, 7.279, 16.08], [8.162, 2.354, 17.989], [1.33, 9.476, 16.367], [7.101, 5.45, 11.914], [9.283, 8.573, 13.965], [6.794, 2.62, 16.641], [2.816, 5.862, 17.725], [1.139, 5.925, 16.053], [10.06, 7.787, 16.338], [2.549, 0.327, 16.508], [5.566, 7.853, 20.193], [1.171, 8.868, 12.926], [1.235, 2.161, 16.075], [6.38, 2.118, 13.59], [4.291, 4.311, 18.358]]}, "structure_after_r2SCAN": {"cell_angstrom": [10.5, 10.5, 29.0], "elements": "O O Si O O Si O Si Si O O O Si O O O O O O O O O O Si O O O O O Si Si O Si Si O O O O Si O O O O Si Si O Si Si Si O O Si Si O Si O O O Si O O O Si O Si O O Si O O O Si O O Hf O O O Hf O Hf O O O O O O Hf O O Hf O O O O O Hf O Hf O Hf O Hf O Hf Hf O Hf Hf Hf O Hf O O Hf O O Hf O Hf O Hf O O O O O O O O Hf Hf O Hf O O O O Hf O Hf O O O Al O O O O O O Al Al O Al O Eu O O O O Eu Eu Eu", "tags": "10111001000001111011110001100110010111100010001010000010110100100001101012122121121112211211112112221122221222212121212211221221111211122221121211111111111111111111", "positions_angstrom": [[9.972, 5.997, 14.221], [4.267, 9.809, 8.788], [3.367, 1.255, 11.824], [1.434, 3.848, 14.544], [2.404, 2.282, 12.75], [1.011, 0.326, 6.741], [6.202, 9.382, 6.868], [8.238, 0.354, 12.053], [4.406, 6.244, 7.21], [1.91, 1.123, 5.64], [3.037, 5.492, 7.601], [6.726, 3.792, 5.18], [10.164, 8.204, 6.628], [1.096, 6.393, 9.968], [9.833, 0.326, 12.533], [3.267, 10.255, 12.508], [8.374, 4.516, 10.834], [7.624, 4.59, 7.598], [2.313, 9.025, 10.398], [7.786, 6.629, 15.143], [4.806, 1.87, 11.98], [2.829, 1.044, 10.282], [8.337, 10.475, 7.859], [10.288, 6.881, 9.17], [7.386, 8.302, 8.907], [1.764, 3.912, 9.3], [8.071, 9.712, 10.94], [5.408, 3.419, 7.462], [9.9, 5.67, 8.164], [2.583, 8.861, 12.001], [9.205, 7.332, 14.764], [10.489, 1.35, 7.447], [3.357, 1.663, 6.166], [1.789, 5.037, 10.441], [8.288, 2.269, 6.527], [1.162, 4.409, 11.824], [3.321, 5.43, 10.742], [3.214, 5.029, 13.312], [7.942, 8.166, 10.436], [9.252, 4.658, 5.676], [2.946, 2.609, 7.448], [0.332, 9.541, 6.015], [8.149, 6.255, 17.714], [2.288, 4.052, 7.776], [7.985, 3.82, 6.208], [8.599, 2.178, 9.162], [7.911, 3.063, 10.326], [4.647, 9.438, 7.247], [2.782, 10.196, 9.347], [0.233, 6.815, 5.994], [1.908, 10.267, 7.966], [6.268, 4.406, 8.452], [8.918, 1.454, 7.765], [4.84, 5.424, 5.844], [2.085, 3.864, 13.041], [10.433, 8.205, 8.243], [3.446, 7.523, 12.351], [6.404, 3.532, 9.803], [7.622, 9.087, 7.522], [9.375, 7.417, 10.36], [4.16, 0.255, 6.394], [5.475, 5.844, 8.418], [10.448, 9.676, 13.479], [4.175, 7.852, 7.0], [10.364, 5.351, 6.632], [8.543, 8.26, 6.469], [1.026, 4.237, 6.775], [3.957, 5.963, 12.132], [5.457, 5.519, 12.154], [4.233, 2.712, 5.25], [7.184, 7.195, 11.44], [5.255, 3.833, 5.866], [5.03, 9.562, 17.758], [6.719, 0.789, 23.498], [6.906, 2.507, 19.533], [6.722, 4.288, 23.508], [1.468, 0.787, 23.499], [8.123, 0.805, 19.845], [2.764, 9.529, 23.13], [10.031, 4.247, 16.25], [6.926, 6.139, 19.498], [9.49, 2.537, 21.739], [5.642, 0.753, 19.925], [7.267, 0.254, 13.302], [5.675, 2.435, 17.942], [9.161, 7.789, 23.551], [6.768, 6.035, 21.547], [8.435, 4.52, 14.855], [5.578, 6.244, 18.008], [6.764, 9.539, 21.541], [1.795, 6.092, 19.355], [0.354, 0.735, 19.916], [0.282, 2.324, 17.909], [2.824, 7.913, 19.12], [6.768, 2.545, 21.545], [0.307, 4.137, 19.822], [9.584, 4.223, 18.201], [1.516, 6.033, 21.547], [2.766, 2.533, 23.132], [6.72, 7.79, 23.5], [6.678, 9.521, 19.433], [8.311, 9.579, 17.936], [8.016, 9.535, 23.125], [4.236, 9.531, 21.739], [0.102, 0.787, 22.025], [8.017, 2.535, 23.129], [8.053, 4.316, 19.481], [8.017, 6.036, 23.132], [2.765, 6.03, 23.134], [0.101, 7.786, 22.026], [3.91, 7.783, 23.557], [4.273, 0.911, 17.244], [3.914, 4.281, 23.559], [7.883, 1.923, 11.536], [5.35, 7.783, 22.029], [0.341, 7.863, 19.839], [4.239, 6.033, 21.746], [9.414, 0.719, 18.423], [1.468, 7.782, 23.502], [0.105, 4.286, 22.029], [6.728, 4.446, 16.229], [1.757, 9.566, 19.499], [9.161, 0.783, 23.55], [9.488, 9.537, 21.733], [5.617, 4.27, 19.932], [3.909, 0.778, 23.552], [1.519, 2.543, 21.545], [2.357, 8.032, 16.118], [2.775, 4.272, 19.579], [2.856, 0.711, 19.135], [4.063, 7.716, 17.21], [5.355, 4.285, 22.033], [5.452, 1.629, 15.707], [1.779, 2.499, 19.35], [8.036, 2.581, 15.134], [4.241, 2.535, 21.745], [1.514, 9.534, 21.543], [9.164, 4.284, 23.552], [5.35, 0.783, 22.027], [0.263, 6.019, 18.053], [9.476, 7.818, 18.209], [1.472, 4.286, 23.507], [8.106, 7.814, 19.69], [9.489, 6.036, 21.743], [6.61, 6.249, 16.446], [2.879, 2.645, 17.404], [7.471, 4.39, 13.219], [0.463, 10.346, 14.92], [0.52, 9.655, 17.79], [5.218, 7.149, 15.81], [8.214, 2.352, 17.79], [1.398, 9.476, 16.169], [7.167, 5.482, 11.804], [9.254, 8.601, 13.797], [6.841, 2.596, 16.458], [2.865, 5.906, 17.51], [1.186, 5.921, 15.783], [10.044, 7.747, 16.128], [2.646, 0.268, 16.291], [5.633, 7.859, 19.968], [1.169, 8.811, 12.849], [1.243, 2.087, 15.804], [6.336, 2.17, 13.446], [4.372, 4.308, 18.035]]}, "run_times": ["melt and quench of 2 cells with the learned potential PET-MAD, 64 runs (164 atoms): 2,429 to 6,359 s each on 4 vCPUs (AMD EPYC, Intel Xeon).", "r²SCAN relaxation in VASP, 128 runs (164 atoms): 1,006 to 4,947 s each on 16 vCPUs (AMD EPYC, Intel Xeon).", "HSE06 single point in VASP, 4 runs (164 atoms): 1,212 to 1,855 s each on 16 vCPUs (AMD EPYC)."]}